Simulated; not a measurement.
{"series": "In through openings in monolayer 1T-SnS₂", "what_changes": "the opening", "about": "These values are gathered from the members' own records, and the series may have further members that aren't given here. A pair of members is compared in the methods that have both. The methods disagree on it if two put it in opposite orders, each by more than any stated margin, and it's otherwise too close to tell if one is within that margin. Signs are counted likewise. A percentage is null where the mean size is within the margin. Agreement between methods doesn't show that they're right.", "quantities": [{"quantity": "the barrier for one neutral atom to pass through, from where it lands on the upper face (0 where it falls into the opening; a low one can hide a deep trap, as it leaves out the energy to get away), in eV", "methods_and_checks": ["Plane-wave PAW DFT in our DFT code, on a neutral, free-standing sheet. r²SCAN+rVV10 (in TaS₂ and NbS₂, rev-vdW-DF2) relaxed the minima and paths, which the learned potential PET-MAD-S 1.6 proposed, and the other functionals are single points at its structures. The barriers are unchecked, as we found no measured one for a metal's passage through a known opening. Against related measurements, mostly on supported sheets or bulk crystals, r²SCAN+rVV10 missed two of our marks. Taking a top under the free atom's energy plus 0.3 eV as passable, it gave 4 of 5 reported outcomes (3 of them inferred with DFT's help), but not the only one that was blocked, Au at bilayer silica. For K on graphene it gave a binding 46% (0.46 eV) stronger, and a height just over 7% lower, than those on graphite, against marks of 25% and 7%. It met our marks on 6 bond lengths in graphene's holes (1.2% off on average; 4 are EXAFS fits of N-doped carbon powders) and on adatoms' sites and magnetism (5 of 6 right, but not Co's site). The search can miss a lower path or minimum. A second one, with other random starts and twice the effort, moved 5 of 58 random cases' barriers by over 0.1 eV: one down by 0.4 eV (53%), and four up by 8 to 14%. Another learned potential led DFT to a barrier over 0.1 eV lower in 2 of 27 (by 4 to 5%), and to such a deeper minimum in 1 of 28 (by 7% of its binding). Cells about twice as large moved 10 barriers by 0.05 eV on average (1.5% of their mean, but 45% of the smallest), and their binding energies by up to 7%, though the cases that depend most on the k-mesh weren't among them. In 4 cases VASP, on the same structures, differed by up to 0.02 eV in the barrier (at most 8%) and up to 0.13 eV in the binding energy (29% of that one)."], "members": [{"member": "no defect", "note": "The finer k-mesh moved r²SCAN+rVV10's barrier from 3.25 to 3.65 eV, so it probably depends on the cell's size too. On that mesh the guest leaves a band partly filled, which at this coverage costs an energy that a lone atom wouldn't pay.", "r²SCAN+rVV10": 3.65, "HSE06+rVV10": 3.65, "rev-vdW-DF2": 3.23, "RPBE": 3.19}, {"member": "one S vacancy in the upper face", "r²SCAN+rVV10": 1.92, "HSE06+rVV10": 1.8, "rev-vdW-DF2": 2.03, "RPBE": 2.06}, {"member": "two S vacancies, one in each face and as close as they can be", "r²SCAN+rVV10": 1.51, "HSE06+rVV10": 1.44, "rev-vdW-DF2": 1.87, "RPBE": 1.97}], "agreement": {"margin": 0.1, "all methods": {"on_each_member's_sign": {"agree": 3, "disagree": 0}, "on_each_pair's_order": {"agree": 2, "disagree": 0, "too_close_to_tell": 1}}, "HSE06+rVV10 against r²SCAN+rVV10": {"on_each_member's_sign": {"agree": 3, "disagree": 0}, "on_each_pair's_order": {"agree": 3, "disagree": 0}, "mean_difference": -0.0633, "mean_absolute_difference_as_percent_of_the_mean_size": 2.7, "mean_absolute_difference_in_changes_between_members_as_percent_of_their_mean_size": 5.6}, "rev-vdW-DF2 against r²SCAN+rVV10": {"on_each_member's_sign": {"agree": 3, "disagree": 0}, "on_each_pair's_order": {"agree": 3, "disagree": 0}, "mean_difference": 0.0167, "mean_absolute_difference_as_percent_of_the_mean_size": 12.6, "mean_absolute_difference_in_changes_between_members_as_percent_of_their_mean_size": 36.4}, "RPBE against r²SCAN+rVV10": {"on_each_member's_sign": {"agree": 3, "disagree": 0}, "on_each_pair's_order": {"agree": 2, "disagree": 0, "too_close_to_tell": 1}, "mean_difference": 0.0467, "mean_absolute_difference_as_percent_of_the_mean_size": 15.0, "mean_absolute_difference_in_changes_between_members_as_percent_of_their_mean_size": 43.0}}}, {"quantity": "the atom's binding energy in the deepest minimum that was found at the opening with the sheet's atoms in their places, from the free atom (positive where it binds), in eV", "methods_and_checks": ["Plane-wave PAW DFT in our DFT code, on a neutral, free-standing sheet. r²SCAN+rVV10 (in TaS₂ and NbS₂, rev-vdW-DF2) relaxed the minima and paths, which the learned potential PET-MAD-S 1.6 proposed, and the other functionals are single points at its structures. The barriers are unchecked, as we found no measured one for a metal's passage through a known opening. Against related measurements, mostly on supported sheets or bulk crystals, r²SCAN+rVV10 missed two of our marks. Taking a top under the free atom's energy plus 0.3 eV as passable, it gave 4 of 5 reported outcomes (3 of them inferred with DFT's help), but not the only one that was blocked, Au at bilayer silica. For K on graphene it gave a binding 46% (0.46 eV) stronger, and a height just over 7% lower, than those on graphite, against marks of 25% and 7%. It met our marks on 6 bond lengths in graphene's holes (1.2% off on average; 4 are EXAFS fits of N-doped carbon powders) and on adatoms' sites and magnetism (5 of 6 right, but not Co's site). The search can miss a lower path or minimum. A second one, with other random starts and twice the effort, moved 5 of 58 random cases' barriers by over 0.1 eV: one down by 0.4 eV (53%), and four up by 8 to 14%. Another learned potential led DFT to a barrier over 0.1 eV lower in 2 of 27 (by 4 to 5%), and to such a deeper minimum in 1 of 28 (by 7% of its binding). Cells about twice as large moved 10 barriers by 0.05 eV on average (1.5% of their mean, but 45% of the smallest), and their binding energies by up to 7%, though the cases that depend most on the k-mesh weren't among them. In 4 cases VASP, on the same structures, differed by up to 0.02 eV in the barrier (at most 8%) and up to 0.13 eV in the binding energy (29% of that one)."], "members": [{"member": "no defect", "note": "In r²SCAN+rVV10 a minimum with an atom of the sheet out of its place lies 0.2 eV deeper. The finer k-mesh moved r²SCAN+rVV10's barrier from 3.25 to 3.65 eV, so it probably depends on the cell's size too. On that mesh the guest leaves a band partly filled, which at this coverage costs an energy that a lone atom wouldn't pay.", "r²SCAN+rVV10": 2.28, "HSE06+rVV10": 2.23, "rev-vdW-DF2": 2.4, "RPBE": 1.79}, {"member": "one S vacancy in the upper face", "r²SCAN+rVV10": 2.66, "HSE06+rVV10": 2.64, "rev-vdW-DF2": 2.67, "RPBE": 2.09}, {"member": "two S vacancies, one in each face and as close as they can be", "note": "In r²SCAN+rVV10 a minimum with an atom of the sheet out of its place lies 0.11 eV deeper.", "r²SCAN+rVV10": 2.36, "HSE06+rVV10": 2.34, "rev-vdW-DF2": 2.35, "RPBE": 1.72}], "agreement": {"margin": 0.1, "all methods": {"on_each_member's_sign": {"agree": 3, "disagree": 0}, "on_each_pair's_order": {"agree": 2, "disagree": 0, "too_close_to_tell": 1}}, "HSE06+rVV10 against r²SCAN+rVV10": {"on_each_member's_sign": {"agree": 3, "disagree": 0}, "on_each_pair's_order": {"agree": 2, "disagree": 0, "too_close_to_tell": 1}, "mean_difference": -0.03, "mean_absolute_difference_as_percent_of_the_mean_size": 1.2, "mean_absolute_difference_in_changes_between_members_as_percent_of_their_mean_size": 7.9}, "rev-vdW-DF2 against r²SCAN+rVV10": {"on_each_member's_sign": {"agree": 3, "disagree": 0}, "on_each_pair's_order": {"agree": 2, "disagree": 0, "too_close_to_tell": 1}, "mean_difference": 0.04, "mean_absolute_difference_as_percent_of_the_mean_size": 1.9, "mean_absolute_difference_in_changes_between_members_as_percent_of_their_mean_size": 34.2}, "RPBE against r²SCAN+rVV10": {"on_each_member's_sign": {"agree": 3, "disagree": 0}, "on_each_pair's_order": {"agree": 2, "disagree": 0, "too_close_to_tell": 1}, "mean_difference": -0.567, "mean_absolute_difference_as_percent_of_the_mean_size": 23.3, "mean_absolute_difference_in_changes_between_members_as_percent_of_their_mean_size": 39.5}}}]}